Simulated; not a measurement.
{"formula": "Ac2NiO4", "space_group": "I4/mmm", "property": "effective masses", "method": {"name": "r²SCAN+U without spin–orbit coupling or phonons, as the bare bands' conductivity masses, averaged over each edge's carriers at 300 K", "program": "The DFT code and BoltzTraP2 26.3.1", "known_error": "We have no test on magnets, whose masses depend strongly on the functional and the U."}, "notes": ["A carrier's mass is the harmonic mean over directions.", "The distance to the next band is the least at one k-point, among the states within 0.1 eV of the edge.", "Spin–orbit coupling on its heavy atoms can change the masses markedly.", "The moments are held in their order, which a real crystal may have lost at 300 K. Another order, even of nearly the same energy, can halve or double a heavy mass.", "Values are capped at 50 mₑ. A heavier mass is only rough, and the interpolation's noise can make it far too light.", "These masses can depend strongly on the U, and with the same U two codes differed by a quarter in one of our tests. Real carriers in such a crystal may hop as small polarons, which are left out.", "The remaining notes are on the crystal's structure and ground state.", "In our tests on oxides of divalent Mn or Ni, the gap in r²SCAN with a U was mostly too narrow, by up to 1.8 eV.", "r²SCAN+U can choose the wrong magnetic order, or give one to a crystal that really has none."], "values": {"electron_mass_mₑ": 0.5, "electron_masses_by_direction_mₑ": {"in the ab plane": 0.44, "along c": 0.72}, "electron_density_of_states_mass_mₑ": 0.51, "effective_density_of_conduction_states_at_300_K_per_cm3": 9.2e+18, "distance_to_the_next_conduction_band_of_its_spin_eV": 1.17, "hole_mass_mₑ": 1.0, "hole_masses_by_direction_mₑ": {"in the ab plane": 0.68, "along c": "over 50"}, "hole_density_of_states_mass_mₑ": 3.1, "effective_density_of_valence_states_at_300_K_per_cm3": 1.3e+20, "distance_to_the_next_valence_band_of_its_spin_eV": 0.45}, "structure": {"cell": {"a": 3.947, "c": 13.11}, "sites": [["Ni", "2a", 0, 0, 0], ["Ac", "4e", 0, 0, 0.3643], ["O", "4c", 0, 0.5, 0], ["O", "4e", 0, 0, 0.1737]], "relaxed_in": "r²SCAN+U (U = 2.4 eV on Ni)", "starting_structure": "a calculated one from the Alexandria database"}, "ground_state": {"method": "r²SCAN+U", "program": "dft", "energy_above_hull_meV_per_atom": 0, "magnetic_order": "antiferromagnetic"}, "notes_on_the_results": {"notes": ["Holes: 0.68 mₑ in the ab plane and 91 along c, with a harmonic mean of 1.02. Their density-of-states mass, with all bands and valleys, is 3.05 mₑ. At the edge's own wavevector, the next band of its spin lies 0.87 eV lower. Among the states within 0.1 eV of the edge, that vertical distance falls to about 0.45 eV.", "The magnetic cell is twice as large as the crystal's primitive cell. That folds the bands, so the next band can be the same one, brought from another wavevector."]}, "run_times": {"this_property": ["r²SCAN+U single point with band energies, 6 runs (14 atoms, 200 k-points, spin-polarised): from 19 s (bands at 31 k-points) to 52 s (bands at 320 k-points) on 16 vCPUs (AMD EPYC), summing to 3.9 min.", "BoltzTraP2, band interpolation and Boltzmann transport (14 atoms, 6 bands, 580 irreducible k-points): 20 s on 4 vCPUs (AMD EPYC).", "Together these used 64 vCPU-minutes."]}}